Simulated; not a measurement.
{"formula": "Y4Ir2Ga", "space_group": "R-3m", "property": "Bader charges", "method": {"name": "r²SCAN, with Bader's analysis of the density", "program": "our DFT code", "known_error": "In our tests on over 100 crystals, our DFT code's and VASP's mean charges of an element differed by 0.01 e in the median, and by about 0.3 e at most, in perchlorates, where our DFT code's match a calculation with all the electrons."}, "notes": ["A Bader charge is not an oxidation state: in a salt it's usually smaller, and in an alloy it also counts how the atoms share the space.", "Our own script averages the atoms' charges, and gives any maximum of the density on a bond between two like atoms of a non-metal or metalloid to those atoms.", "Electrons between the atoms, as in an electride, count as an atom's unless the density has a maximum there.", "The values leave out spin–orbit coupling."], "structure": {"cell": {"a": 4.873, "c": 23.659}, "sites": [["Y", "6c", 0, 0, 0.1285], ["Y", "6c", 0, 0, 0.3801], ["Ir", "6c", 0, 0, 0.2514], ["Ga", "3a", 0, 0, 0]], "relaxed_in": "r²SCAN", "starting_structure": "a calculated one from the Alexandria database"}, "values": {"mean_charges_e": {"Y": 1.57, "Ir": -2.61, "Ga": -1.05}, "mean_basin_volumes_Å3": {"Y": 16.4, "Ir": 36.5, "Ga": 23.3}}, "ground_state": {"method": "r²SCAN", "program": "our DFT code", "energy_above_hull_meV_per_atom": 62, "magnetic_order": "none"}, "run_times": {"this_property": ["Our DFT code, r²SCAN single point with Bader charges (7 atoms, 500 k-points): 14 s on 4 vCPUs (AMD EPYC)."]}}